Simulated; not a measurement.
{"formula": "CdAs", "space_group": "Pbca", "property": "orbital make-up of the electronic states", "method": {"name": "r²SCAN, with Löwdin's projections of the states", "program": "our DFT code", "known_error": "In our tests on 61 crystals, our DFT code and VASP agreed within 0.05 eV on a centre and 1 point on a share nine times in ten, but another choice of orbitals often changes a share by 10 to 60% of itself, and typically moves a centre by 0.1 eV, or by 0.3 for an early metal's d and 0.7 for a metal's p."}, "notes": ["Our DFT code projects the states on free atoms' orbitals, made orthogonal by Löwdin's method, and our own script averages over energy, so counts and shares are approximate.", "A shell's centre is the mean energy of the middle 80% of its filled states, over all its element's atoms, and its marks are the means around their 10% and 90% points. Its count includes its share of the bonds, so a formally empty shell has one too.", "In our tests against measurement (in arXiv:1505.05245 and arXiv:2007.11150), r²SCAN put the d states of Zn and Cd 1.6 to 3.2 eV too high.", "Energies are from the valence-band top, and states are counted down to −17 eV. A shell may have gaps between its marks, so its centre is a mean and needn't be a level. Weight in a distant band can pull a mark far out, and the centre too.", "The shares of the highest filled and the lowest empty state are means over any states that are degenerate with them. Those within 0.3 eV can differ, since a flatter band nearby can outweigh that state."], "caution": "Some of these results are doubtful; see the notes after them.", "structure": {"cell": {"a": 6.038, "b": 7.852, "c": 8.086}, "sites": [["Cd", "8c", 0.0456, 0.1301, 0.1383], ["As", "8c", 0.1331, 0.5648, 0.9047]], "relaxed_in": "r²SCAN", "starting_structure": "a calculated one from the Materials Project"}, "values": {"filled_shells": {"Cd 4d": {"electrons_per_atom": 10.0, "centre_eV": -8.97, "lower_mark_eV": -9.4, "upper_mark_eV": -8.5}, "As 4s": {"electrons_per_atom": 1.8, "centre_eV": -10.92, "lower_mark_eV": -12.7, "upper_mark_eV": -6.1}, "As 4p": {"electrons_per_atom": 4.1, "centre_eV": -2.83, "lower_mark_eV": -6.6, "upper_mark_eV": -0.9}}, "shares_within_0.3_eV_of_the_valence_band_top_percent": {"As 4p": 87, "Cd 4d": 4, "As 4s": 1, "the rest": 9}, "shares_within_0.3_eV_of_the_conduction_band_bottom_percent": {"As 4p": 35, "As 4s": 20, "Cd 4d": 1, "the rest": 44}, "shares_of_the_highest_filled_state_percent": {"As 4p": 90, "Cd 4d": 4, "the rest": 6}, "shares_of_the_lowest_empty_state_percent": {"As 4p": 29, "As 4s": 21, "Cd 4d": 1, "the rest": 49}}, "ground_state": {"method": "r²SCAN", "program": "our DFT code", "energy_above_hull_meV_per_atom": 11, "magnetic_order": "none"}, "notes_on_the_results": {"notes": ["The rest of the states lies in shells that aren't named, such as most elements' outer s, or in no orbital, as between the atoms. At the conduction-band bottom it is so large that the named shells are a poor description. Most metals' empty p shells aren't projected on, so their neighbours' counts and shares take in part of that weight.", "The remaining notes are on the crystal's structure and ground state.", "In r²SCAN, a gap as narrow as this crystal's is often half the real one, or less."]}, "run_times": {"this_property": ["Our DFT code, r²SCAN single point with density of states (16 atoms, 80 k-points, 441-point k-mesh for the density of states): 40 s on 16 vCPUs (AMD EPYC)."]}}